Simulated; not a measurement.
{"formula": "LaAuSb2", "space_group": "P4/nmm", "property": "sound speeds, the Debye temperature, and rough estimates of the thermal conductivity", "method": {"name": "Christoffel's equation for sound, starting from the crystal as relaxed in revPBE", "program": "dft", "run_in": "revPBE", "by_quantity": ["Debye temperature, longitudinal speed of sound, transverse speed of sound: revPBE, from the elastic constants"], "in_general": "The elastic constants, from strained cells in the ground state's own method, give the speeds and the Debye temperature. Cahill's model gives the conductivity of a glass, and Slack's formula a rough one for the crystal, with no scattering calculated and the anharmonicity guessed from Poisson's ratio. In our test on 51 measured crystals, with r²SCAN's elastic constants, Slack's was typically off by a factor of 2.6, either way. The ground state's own program gives the stresses. Our own scripts fit the elastic constants to them, and apply the published formulas.", "as_run": ["The strained cells have a Gaussian smearing of 0.1 eV, on a k-mesh whose supercell is about 100 Å across."]}, "structure": {"origin_choice": 2, "cell": {"a": 4.507, "c": 10.69}, "sites": [["La", "2c", 0.25, 0.25, 0.2528], ["Au", "2a", 0.75, 0.25, 0], ["Sb", "2b", 0.75, 0.25, 0.5], ["Sb", "2c", 0.25, 0.25, 0.8286]], "relaxed_in": "revPBE", "starting_structure": "a measured one from the Crystallography Open Database"}, "values": {"longitudinal_sound_speed_of_a_polycrystal_in_km/s": 3.33, "shear_sound_speed_of_a_polycrystal_in_km/s": 1.76, "Debye_mean_of_the_sound_speeds_in_km/s": 1.96, "highest_sound_speed_in_any_direction_in_km/s": 3.58, "lowest_sound_speed_in_any_direction_in_km/s": 1.53, "acoustic_impedance_of_a_polycrystal_in_MRayl": 29.5, "Debye_temperature_from_the_elastic_constants_in_K": 194, "least_lattice_thermal_conductivity_at_300_K_by_Cahill's_model_in_W/(m_K)": 0.41, "lattice_thermal_conductivity_at_300_K_by_Slack's_formula_in_W/(m_K)": null}, "notes_on_the_results": {"notes": ["Sound, from the elastic constants by the DFT code's revPBE: in a polycrystal 3.33 km/s lengthwise and 1.76 in shear, from a bulk modulus of 61.5 GPa, a shear modulus of 27.6 GPa and a density of 8.86 g/cm³. Its acoustic impedance is 29.5 MRayl.", "The three waves' speeds in km/s are 3.43, 2.12 and 1.75 along a; 2.92, 1.75 and 1.75 along c. Over all directions they range from 1.53 to 3.58.", "Debye temperature: 194 K, from a mean speed of 1.96 km/s, which is over the single crystal's directions and weights the slowest waves most.", "Cahill's model gives 0.41 W/(m K) at 300 K for the conductivity that its lattice would have as a glass, which is roughly the least that it could have.", "In revPBE it is a metal, whose electrons carry and scatter heat, so Slack's estimate is left out.", "The strained cells have a Gaussian smearing of 0.1 eV, on a k-mesh whose supercell is about 100 Å across. A Gaussian smearing of 0.1 eV, as here, can hide a softness that comes from flat bands at the Fermi level, and this calculation tests neither that width nor its k-mesh."]}, "run_times": {"this_calculation": ["revPBE relaxation in a fixed cell for the elastic constants, 4 runs (8 atoms, 5,290 k-points): from 8.0 min (4 steps) to 17 min (6 steps) on 16 vCPUs (Intel Xeon), summing to 46 min."]}}